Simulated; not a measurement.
{"formula": "Si3N4", "crystal": "β-Si3N4", "space_group": "P6_3/m", "property": "how much a point defect lowers the lattice thermal conductivity", "of": {"defect": "Al on Si's site", "site": "6h (0.1754, 0.406, 0.25)", "charge": -1, "unpaired_electrons": 0, "guest's_distance_from_that_site_in_r²SCAN_Å": 0.03, "masses_amu": {"Al": 27.0, "Si": 28.1}, "1e20_per_cm3_as_percent_of_the_atoms": 0.1}, "series": ["Defects on Si's site in β-Si3N4, at a charge of −1, as scatterers of heat", "Al on Si's site in β-Si3N4, at each charge, as a scatterer of heat", "Al on Si's site in different crystals, at a charge of −1, as a scatterer of heat"], "method": {"programs": "VASP 6.6.1 for the forces, phono3py 4.13 for three-phonon scattering and the Boltzmann equation, FourPhonon 1.3 for four-phonon scattering, and our own scripts for the sum over the three lowest branches, isotope scattering (by Tamura's formula), relaxations, force constants and T-matrix", "steps": ["The defect's spin and starting structure were taken from a separate search of ours in VASP, among several structures. By that search's energies in r²SCAN, set against HSE06's band edges, this is its stable charge for Fermi levels from 0.87 to 5.77 eV above the valence-band top, in a gap of 5.77 eV.", "It was relaxed in r²SCAN in supercells of 84 and 210 sites, and from r²SCAN's structure in HSE06 and in PBEsol in 84, each at that method's own lattice constants, in a uniform background charge. Its distances and stretching constants are given for the large supercell in r²SCAN, and for the small one in the other two.", "In each of those, force constants were calculated for the guest and its first neighbours, and for any far-moved or spin-bearing atoms and their neighbours, by moves of ±0.02 Å, with symmetry used for equivalent atoms. In r²SCAN's small supercell that was done for the nearest 17 atoms, out to about the second neighbours, and every method takes the outer ones' part from there. HSE06 and PBEsol take the change from the small supercell to the large one from r²SCAN. Further out, to about 9 Å, the change in the force constants comes from the defect's strain and the pure crystal's third-order constants.", "Each phonon's rate of scattering is the T-matrix's, which holds to all orders for one defect in an endless crystal (after Mingo and others, 2010). It's averaged over the defect's orientations, multiplied by the concentration, and added to the phonon's other rates. A rate that is given for a frequency is a weighted mean over the phonons within about 12% of it, each scaled to it as the fourth power (or within about 20% and as the square, for the pure crystal's). So near a sharp resonance it can be far from the rate at that very frequency. Mass and bonds interfere, so their separate parts don't add up to the whole. A resonance here is a frequency at which one scattering channel's phase shift rises through an odd multiple of π/2, where that channel scatters as strongly as it can. It may be sharp or very broad, and is counted only if the shift goes on by at least 0.1π before it falls back. The shifts are found with the crystal's spectrum smoothed over about 0.2% of its highest frequency, so a resonance that needs a sharper feature of that spectrum, such as a flat band's edge, isn't counted. In 200 tests on coarser grids of frequencies and wavevectors, 96% gave the same result within 3%. In the others the lowest resonance moved by up to 60%, or was found on only one grid.", "The pure crystal was relaxed in each method, at 0 K and with no thermal expansion. HSE06's was relaxed in r²SCAN with the hybrid's change in the forces and stress added, as found in a supercell of 84 atoms.", "Its harmonic force constants come from moving each atom by ±0.02 Å, in r²SCAN in a supercell of 210 atoms. HSE06's and PBEsol's are those, plus the method's own difference from r²SCAN in 84 atoms. Each supercell has one k-point, away from Γ, and a cutoff of 420 eV. The dipoles' long-range part has VASP's Born charges in PBEsol, and the electronic permittivity in r²SCAN from our DFT code. It's multiplied by 1.01 in HSE06 and 0.93 in PBEsol, as fitted to their distant force constants.", "Its third- and fourth-order constants were fitted to the forces in small, randomly shaken supercells, in r²SCAN and in PBEsol. HSE06 has no fit of its own. It takes r²SCAN's, with the third order multiplied by 1.01, the ratio of the two methods' cubic forces in one shaken supercell.", "The conductivity is the lattice's alone, with three-phonon, four-phonon and natural isotope scattering, and is a mean over directions unless one is named. Relaxation times were summed over a mesh of 1,701 wavevectors, except in the three lowest branches, which our own script summed over 6,000 distinct ones that crowd towards Γ. There the three- and four-phonon rates are interpolated, with the three-phonon ones near Γ calculated on meshes two and four times as fine. For longer waves than were calculated, both are taken to fall as the square of the frequency. What the full solution of the Boltzmann equation adds to the relaxation times' result was taken from a mesh of 275 wavevectors, and the tunnelling between branches was added."], "known_error": "This method missed our pass mark against measurements at 300 K. For 11 impurities that give few free carriers, r²SCAN's added thermal resistivity is typically off by a factor of 1.6, either way, where the mark was 1.5. The worst three are off by 2.5 to 3, and the conductivity itself typically by 22%. Of 21 pairs of their samples that differ clearly, 15 are in the right order. A twelfth impurity gave no result. It's much worse for dopants that give free carriers. For five in Si, 3C-SiC and GaN, the measured added resistivity is typically four times r²SCAN's, and can be far more, probably because the carriers' own scattering is left out. So these values aren't those of a crystal with that many free carriers. The change in the force constants is cut off beyond the nearest atoms, in every method alike. Against r²SCAN's own forces for a frozen sound wave, on ten dopants, that put the bonds' part of the scattering off by about 10% in the middle of the acoustic band, and by a typical factor of 1.5 (2.7 at worst) at the lowest frequencies tested, either way. Against published calculations of 12 defects, r²SCAN's added resistivity is within 40% for nine. For three shallow dopants it's about two to four times smaller than theirs, which we haven't explained."}, "results": {"r²SCAN": {"mean_conductivity_at_300_K_without_free_carriers_W_per_m_K": {"pure": 208, "1e17 per cm³": 208, "1e18 per cm³": 207, "1e19 per cm³": 202, "1e20 per cm³": 167, "1e21 per cm³": 93.8}, "defects_per_cm3_that_lower_it_by": {"a tenth": 4e+19, "half": 7.2e+20}, "with_1e20_defects_per_cm3": {"fall_at_300_K_percent": 20, "added_thermal_resistivity_at_300_K_m_K_per_kW": 1.2, "conductivity_at_300_K_with_part_of_the_scattering_W_per_m_K": {"the change of mass alone": 208, "the change of the bonds alone": 165}, "other_conductivities_W_per_m_K": {"across c, at 300 K": {"pure": 143, "with_defects": 121}, "along c, at 300 K": {"pure": 337, "with_defects": 259}, "at 200 K": {"pure": 395, "with_defects": 280}, "at 400 K": {"pure": 137, "with_defects": 117}, "at 600 K": {"pure": 80.8, "with_defects": 73.5}, "with boundaries that limit free paths to 20 nm, at 300 K": {"pure": 25.1, "with_defects": 22.4}, "with boundaries that limit free paths to 100 nm, at 300 K": {"pure": 66.8, "with_defects": 53.7}, "with boundaries that limit free paths to 1000 nm, at 300 K": {"pure": 143, "with_defects": 110}}, "below_which_half_of_the_heat_is_carried_by_relaxation_times_at_300_K": {"frequency_THz": {"pure": 5.0}, "free_path_nm": {"pure": 260}}, "mean_scattering_rates_of_phonons_at_300_K_per_ns": {"2 THz": {"by_the_defects": 0.097, "by_their_mass_alone": 0.0002, "by_their_bonds_alone": 0.099, "in_the_pure_crystal": 5.8}, "3 THz": {"by_the_defects": 1.2, "by_their_mass_alone": 0.0014, "by_their_bonds_alone": 1.3, "in_the_pure_crystal": 13}, "4 THz": {"by_the_defects": 1.9, "by_their_mass_alone": 0.0034, "by_their_bonds_alone": 2.0, "in_the_pure_crystal": 17}, "6 THz": {"by_the_defects": 14, "by_their_mass_alone": 0.023, "by_their_bonds_alone": 15, "in_the_pure_crystal": 37}, "8 THz": {"by_the_defects": 46, "by_their_mass_alone": 0.086, "by_their_bonds_alone": 49, "in_the_pure_crystal": 52}, "12 THz": {"by_the_defects": 55, "by_their_mass_alone": 0.12, "by_their_bonds_alone": 57, "in_the_pure_crystal": 86}}}, "lowest_resonance": "none up to 14 THz, below which over 90% of the pure crystal's heat is carried", "the_guest's_neighbours": [{"to": "4 N", "distance_Å": 1.83, "stretching_constant_eV_per_Å2": 12.9}], "Si's_neighbours_in_the_pure_crystal": [{"to": "4 N", "distance_Å": 1.73, "stretching_constant_eV_per_Å2": 15.8}], "principal_stiffnesses_against_moving_that_atom_alone_eV_per_Å2": {"Al": [24.1, 26.6, 29.4], "Si in the pure crystal": [33.6, 36.5, 38.8]}}, "HSE06": {"mean_conductivity_at_300_K_without_free_carriers_W_per_m_K": {"pure": 207, "1e17 per cm³": 207, "1e18 per cm³": 207, "1e19 per cm³": 201, "1e20 per cm³": 165, "1e21 per cm³": 92.0}, "defects_per_cm3_that_lower_it_by": {"a tenth": 3.8e+19, "half": 6.8e+20}, "with_1e20_defects_per_cm3": {"fall_at_300_K_percent": 20, "added_thermal_resistivity_at_300_K_m_K_per_kW": 1.2, "conductivity_at_300_K_with_part_of_the_scattering_W_per_m_K": {"the change of mass alone": 207, "the change of the bonds alone": 163}, "other_conductivities_W_per_m_K": {"across c, at 300 K": {"pure": 143, "with_defects": 120}, "along c, at 300 K": {"pure": 336, "with_defects": 255}, "at 200 K": {"pure": 391, "with_defects": 274}, "at 400 K": {"pure": 137, "with_defects": 117}, "at 600 K": {"pure": 81.0, "with_defects": 73.4}, "with boundaries that limit free paths to 20 nm, at 300 K": {"pure": 25.3, "with_defects": 22.5}, "with boundaries that limit free paths to 100 nm, at 300 K": {"pure": 67.2, "with_defects": 53.7}, "with boundaries that limit free paths to 1000 nm, at 300 K": {"pure": 143, "with_defects": 109}}, "below_which_half_of_the_heat_is_carried_by_relaxation_times_at_300_K": {"frequency_THz": {"pure": 5.0}, "free_path_nm": {"pure": 260}}, "mean_scattering_rates_of_phonons_at_300_K_per_ns": {"2 THz": {"by_the_defects": 0.098, "by_their_mass_alone": 0.0002, "by_their_bonds_alone": 0.099, "in_the_pure_crystal": 6.0}, "3 THz": {"by_the_defects": 1.2, "by_their_mass_alone": 0.0014, "by_their_bonds_alone": 1.3, "in_the_pure_crystal": 13}, "4 THz": {"by_the_defects": 2.0, "by_their_mass_alone": 0.0034, "by_their_bonds_alone": 2.1, "in_the_pure_crystal": 17}, "6 THz": {"by_the_defects": 14, "by_their_mass_alone": 0.023, "by_their_bonds_alone": 16, "in_the_pure_crystal": 37}, "8 THz": {"by_the_defects": 48, "by_their_mass_alone": 0.086, "by_their_bonds_alone": 51, "in_the_pure_crystal": 53}, "12 THz": {"by_the_defects": 57, "by_their_mass_alone": 0.12, "by_their_bonds_alone": 59, "in_the_pure_crystal": 86}}}, "lowest_resonance": "none up to 14 THz, below which over 90% of the pure crystal's heat is carried", "the_guest's_neighbours": [{"to": "4 N", "distance_Å": 1.83, "stretching_constant_eV_per_Å2": 12.7}], "Si's_neighbours_in_the_pure_crystal": [{"to": "4 N", "distance_Å": 1.73, "stretching_constant_eV_per_Å2": 16.1}], "principal_stiffnesses_against_moving_that_atom_alone_eV_per_Å2": {"Al": [23.7, 26.3, 29.1], "Si in the pure crystal": [33.9, 37.0, 39.3]}}, "PBEsol": {"mean_conductivity_at_300_K_without_free_carriers_W_per_m_K": {"pure": 165, "1e17 per cm³": 165, "1e18 per cm³": 164, "1e19 per cm³": 160, "1e20 per cm³": 132, "1e21 per cm³": 73.6}, "defects_per_cm3_that_lower_it_by": {"a tenth": 4e+19, "half": 7e+20}, "with_1e20_defects_per_cm3": {"fall_at_300_K_percent": 20, "added_thermal_resistivity_at_300_K_m_K_per_kW": 1.5, "conductivity_at_300_K_with_part_of_the_scattering_W_per_m_K": {"the change of mass alone": 165, "the change of the bonds alone": 131}, "other_conductivities_W_per_m_K": {"across c, at 300 K": {"pure": 113, "with_defects": 95.7}, "along c, at 300 K": {"pure": 267, "with_defects": 206}, "at 200 K": {"pure": 306, "with_defects": 215}, "at 400 K": {"pure": 110, "with_defects": 94.3}, "at 600 K": {"pure": 65.5, "with_defects": 59.6}, "with boundaries that limit free paths to 20 nm, at 300 K": {"pure": 23.3, "with_defects": 20.8}, "with boundaries that limit free paths to 100 nm, at 300 K": {"pure": 59.0, "with_defects": 47.6}, "with boundaries that limit free paths to 1000 nm, at 300 K": {"pure": 118, "with_defects": 91.6}}, "below_which_half_of_the_heat_is_carried_by_relaxation_times_at_300_K": {"frequency_THz": {"pure": 4.9}, "free_path_nm": {"pure": 210}}, "mean_scattering_rates_of_phonons_at_300_K_per_ns": {"2 THz": {"by_the_defects": 0.16, "by_their_mass_alone": 0.00024, "by_their_bonds_alone": 0.16, "in_the_pure_crystal": 7.8}, "3 THz": {"by_the_defects": 1.5, "by_their_mass_alone": 0.0015, "by_their_bonds_alone": 1.6, "in_the_pure_crystal": 17}, "4 THz": {"by_the_defects": 2.3, "by_their_mass_alone": 0.0037, "by_their_bonds_alone": 2.5, "in_the_pure_crystal": 21}, "6 THz": {"by_the_defects": 19, "by_their_mass_alone": 0.028, "by_their_bonds_alone": 20, "in_the_pure_crystal": 45}, "8 THz": {"by_the_defects": 48, "by_their_mass_alone": 0.09, "by_their_bonds_alone": 50, "in_the_pure_crystal": 66}, "12 THz": {"by_the_defects": 43, "by_their_mass_alone": 0.13, "by_their_bonds_alone": 45, "in_the_pure_crystal": 110}}}, "lowest_resonance": "none up to 13 THz, below which over 90% of the pure crystal's heat is carried", "the_guest's_neighbours": [{"to": "3 N", "distance_Å": 1.83, "stretching_constant_eV_per_Å2": 12.7}, {"to": "1 N", "distance_Å": 1.84, "stretching_constant_eV_per_Å2": 12.2}], "Si's_neighbours_in_the_pure_crystal": [{"to": "4 N", "distance_Å": 1.74, "stretching_constant_eV_per_Å2": 15.6}], "principal_stiffnesses_against_moving_that_atom_alone_eV_per_Å2": {"Al": [22.5, 25.4, 27.9], "Si in the pure crystal": [31.8, 35.1, 37.2]}}}, "agreement": "At 300 K, 1e20 of these defects per cm³ lower the mean conductivity by 20% in r²SCAN, 20% in HSE06 and 20% in PBEsol. So the methods roughly agree on the added resistivity, whose largest value is 1.26 times the smallest. Beside that of the Si that it replaces, the guest's mean stiffness is 26% lower in r²SCAN, 28% lower in HSE06 and 27% lower in PBEsol. In every method the change of the bonds alone scatters more than that of mass. None of them has a resonance in the range that was searched.", "structure": {"host": {"cell_in_Å": {"r²SCAN": {"a": 7.605, "c": 2.906}, "HSE06": {"a": 7.598, "c": 2.902}, "PBEsol": {"a": 7.626, "c": 2.911}}, "sites_in_r²SCAN": [["Si", "6h", 0.1754, 0.406, 0.25], ["N", "2c", 0.3333, 0.6667, 0.25], ["N", "6h", 0.3303, 0.299, 0.25]], "starting_structure": "a measured one from the Crystallography Open Database"}, "the_guest's_place_in_r²SCAN_as_fractions_of_the_cell": [0.172, 0.407, 0.25], "nearby_atoms_in_r²SCAN_in_Å_from_the_guest_with_x_along_a_and_y_in_the_plane_of_a_and_b": [["Al", 0.0, 0.0, 0.0], ["N", 0.25, 1.81, 0.0], ["N", 1.68, -0.74, 0.0], ["N", -0.84, -0.52, 1.54], ["N", -0.84, -0.52, -1.54], ["Si", 0.01, -0.02, -2.91], ["Si", 0.01, -0.02, 2.91], ["Si", -1.14, 2.77, 0.0], ["Si", 1.82, 2.41, 0.0], ["Si", -2.19, -1.52, 1.47], ["Si", -2.19, -1.52, -1.47], ["Si", 2.45, -1.16, 1.44], ["Si", 2.45, -1.16, -1.44], ["N", -2.55, 1.74, 0.0], ["N", -2.17, -2.46, 0.0]]}, "notes": {"on all the methods": ["These values are for this defect alone, spread at random, with no clusters or precipitates. The higher concentrations may be far more than the crystal can dissolve.", "A charged defect comes with free carriers or with other defects that balance its charge, and their own scattering is left out, as is any heat that carriers conduct. For a shallow dopant, the free carriers can scatter more than the dopant does.", "The charge's pull on the ions is included only within the supercell. In 16 tests in r²SCAN, carrying it on to 11 Å by Coulomb's law typically raised the added resistivity by about 10% (from −4 to +21%), so it's probably a little low here, unless other charges screen that pull. The rates at the lowest frequencies typically rose by half, and at most nearly threefold, while some others fell. In 56 more tests it moved the lowest resonance by over 10% in about a tenth, and at most by a factor of two.", "In r²SCAN the defect has less symmetry in the small supercell than in the large one. So where HSE06 and PBEsol split neighbours or stiffnesses that are alike in r²SCAN, that's probably their small supercell's doing.", "Spin–orbit coupling is left out.", "In r²SCAN, the added resistivity at 1e20 per cm³ changes by 0.77% without the finest mesh of wavevectors, by relaxation times, and by 1.8% if the second neighbours' own force constants come from the strain alone.", "Our conductivity of pure β-Si3N4 is about twice the measured one in r²SCAN and HSE06, and 1.5 times in PBEsol. Li and others (1999) found 69 W/(m K) across c and 180 along it, in single grains of a ceramic, and Tatsumi, Togo and Tanaka (arXiv:1612.08480), who quote that, calculated nearly the same. We haven't explained the gap, though fresh force constants in PBEsol gave our own value again within 5%. So our conductivities, and the shares by which defects lower them, may be much too high.", "The pure crystal's own force constants and scattering rates were calculated once beforehand, in 600 core-hours, which the runs below leave out.", "VASP prints its BRMIX warning once in a charged cell's first, rough run, since that starts from neutral atoms' density. That one is harmless."]}, "run_times": ["r²SCAN relaxation in VASP (84 atoms): 220 s on 16 vCPUs (AMD EPYC).", "r²SCAN force constants in VASP, 3 runs (84 atoms): 1,012 to 1,677 s each on 16 vCPUs (AMD EPYC, Intel Xeon).", "the change in the force constants, and the supercell's stability, 4 runs: 1 to 2 s each on 4 vCPUs (AMD EPYC, Intel Xeon).", "r²SCAN relaxation in VASP (210 atoms): 626 s on 32 vCPUs (AMD EPYC).", "r²SCAN force constants in VASP, 4 runs (210 atoms): 1,178 to 1,398 s each on 32 vCPUs (AMD EPYC).", "the T-matrix, and the Boltzmann equation in phono3py, 3 runs: 174 to 209 s each on 16 vCPUs (AMD EPYC).", "the scattering's phase shifts, for any resonances, 3 runs: 66 to 78 s each on 16 vCPUs (Intel Xeon).", "HSE06 relaxation in VASP (84 atoms): 307 s on 16 vCPUs (AMD EPYC).", "HSE06 force constants in VASP, 3 runs (84 atoms): 764 to 2,303 s each on 16 vCPUs (AMD EPYC, Intel Xeon).", "PBEsol relaxation in VASP (84 atoms): 85 s on 16 vCPUs (Intel Xeon).", "PBEsol force constants in VASP (84 atoms): 798 s on 16 vCPUs (AMD EPYC)."]}